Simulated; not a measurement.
{"formula": "MnPd", "space_group": "P4/mmm", "property": "optical response and colour of a metal", "method": {"name": "r²SCAN", "program": "dft", "known_error": "In our tests on 21 metals, its reflectance near 633 nm missed the measured one by 4 percentage points in the median, but by 19 to 28 in copper, TiN and AuAl₂, and in an earlier test by 38 in VN."}, "notes": ["The spectrum is that of independent particles, without local fields or spin–orbit coupling. The free electrons' damping isn't calculated, but taken as 0.1 eV. The transitions between bands are smeared by 0.1 eV, and their lifetimes, which would smooth peaks and dips, are left out.", "A reflectance is a flat surface's at normal incidence, and the colour is that of its mirror reflection in daylight. They and ε are means over polarisations. The film is free-standing and has that mean ε, and the sunlight is AM1.5G. The sphere is far smaller than the wavelength, and a value for a range is a mean over photon energy.", "These are the figures of the magnetic order that is given, and can change much with that order. The plasma energy and colour can be far off if the moments are false.", "The lowest plasmon is taken as the first energy at which ε₁ rises through zero with an ε₂ under 2, or under 5 if that zero is sharp. The strongest peak of energy loss can lie far higher. Over 8 eV ε₁ often grazes zero, so the plasmon can be many eV wide, and another zero could have counted. Its energy hasn't been tested against measurement.", "The remaining notes are on the crystal's structure and ground state.", "r²SCAN can give a metal moments that are too large, or that the real one lacks, and can choose the wrong order.", "r²SCAN's large moments on Mn made several metals' volumes over 5% too large in our tests."], "structure": {"cell": {"a": 2.847, "c": 3.626}, "sites": [["Mn", "1a", 0, 0, 0], ["Pd", "1d", 0.5, 0.5, 0.5]], "relaxed_in": "r²SCAN", "starting_structure": "a measured one from the Crystallography Open Database"}, "values": {"unscreened_plasma_energy_of_free_electrons_eV": 2.79, "least_unscreened_plasma_energy_over_polarisations_eV": 2.54, "polarisation_of_plasmon_and_onset": "across c", "lowest_plasmon_eV": 8.99, "interband_onset_eV": null, "reflectance_percent": {"450 nm": 68, "550 nm": 67, "633 nm": 61, "650 nm": 61}, "permittivity_at_633_nm": {"ε1": 14, "ε2": 41}, "interband_ε2": {"0.5 eV": 1.1, "0.75 eV": 6.4, "1 eV": 21, "1.25 eV": 33, "1.5 eV": 37, "2 eV": 42, "3 eV": 14, "5 eV": 6.0}, "colour_CIELAB": {"L*": 85, "a*": -5, "b*": -1, "C*": 5}, "sunlight_absorbed_by_an_opaque_piece_percent": 40, "daylight_through_a_10_nm_film_percent": 9, "width_of_hyperbolic_range_eV": 0.0, "absorption_of_a_small_sphere_in_water_um2_per_um3": {"400 to 700 nm": 9.7, "700 to 1350 nm": 2.2}, "mean_interband_ε2_from_800_to_2500_nm": 20}, "ground_state": {"method": "r²SCAN", "program": "dft", "energy_above_hull_meV_per_atom": 0, "magnetic_order": "antiferromagnetic"}, "notes_on_the_results": {"notes": ["The free electrons' plasma energy is 2.79 eV (2.9 across c and 2.5 along c). The plasmon is given for light polarised across c, where the crystal conducts best. That polarisation's ε₁ first rises through zero at 0.47 eV, but with an ε₂ of 9.5 that is too damped to count as a plasmon. The lowest zero that is sharp, or has little loss, is the plasmon at 8.99 eV.", "Up to 8 eV, the mean ε₂ of the transitions between bands has a local peak of 46 at 2.2 eV. For light polarised across c, the ε₂ of the transitions between bands is already over 1 at 0.3 eV, the lowest energy that is looked at, so no onset is given. A clear window, in which it stays under 1 just above the plasmon, is looked for only where the plasmon lies under 5 eV.", "The absorption of a small sphere of it in water has no strong, clear peak between 0.5 and 5 eV, but rises to 90 μm² per μm³ by 5 eV. The sphere's plasmon needs ε₁ near −3.5 and a small ε₂.", "From 2.20 eV to 2.27 eV, ε₁ is negative for one polarisation and positive for another. But to count as hyperbolic it has to be larger in size than ε₂ in both, and no such range is 0.05 eV wide. Within that stretch it comes nearest at 2.24 eV, where ε is −3.5 + 43i across c and 5.0 + 54i along c."]}, "run_times": {"this_property": ["r²SCAN single point with independent-particle optics (4 atoms, 3,528 k-points, 39 empty bands, spin-polarised): 40 min on 4 vCPUs (AMD EPYC)."]}}